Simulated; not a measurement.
{"material": "amorphous Ta₃₉Zr₃₈Hf₂₃ oxide", "nominal_atomic_percent": {"Hf": 7.2, "O": 68.7, "Ta": 12.21, "Zr": 11.89}, "how_its_cells_were_made": "The learned potential PET-MAD-S 1.6 cooled 6 melts of about 98 atoms (starting temperature 4000 to 4500 K) at 89 to 98 K/ps, with its pressure corrected to DFT's, to 45% of their starting temperature, and then to 300 K in a few ps. VASP, in r²SCAN+rVV10 without spin, then relaxed each glass's atoms and volume at 0 K. Springs kept the hot anions from pairing. So fast a quench leaves more disorder than a real glass has, and the composition may really crystallise or unmix.", "cell": "Number 2 of 6. One cell's values scatter about the glass's.", "atoms_in_the_cell": {"Hf": 7, "O": 68, "Ta": 12, "Zr": 12}, "structure": {"method": "A learned potential's quench, last relaxed in r²SCAN+rVV10 by our DFT code.", "cubic_cell_side_angstrom": 10.906, "positions_angstrom": {"Hf": [[1.66, 8.51, 10.3], [10.4, 8.68, 5.65], [2.18, 6.03, 4.55], [4.9, 10.77, 2.7], [1.02, 6.7, 7.68], [6.65, 5.82, 2.91], [4.52, 9.53, 9.93]], "O": [[10.27, 6.4, 1.33], [8.31, 4.89, 7.17], [7.83, 1.77, 3.79], [1.28, 4.96, 8.97], [10.59, 8.28, 3.55], [4.23, 5.47, 0.27], [5.16, 0.54, 9.31], [3.0, 2.76, 1.27], [0.27, 5.58, 3.98], [9.59, 5.16, 9.81], [6.34, 9.33, 2.22], [1.65, 5.17, 6.47], [4.39, 1.38, 5.49], [8.96, 8.82, 0.24], [4.06, 4.17, 7.53], [5.15, 2.8, 10.57], [9.79, 1.57, 0.75], [5.74, 6.36, 7.2], [7.7, 3.78, 0.41], [1.71, 0.11, 7.33], [6.45, 9.51, 10.56], [2.77, 5.14, 2.63], [0.09, 10.02, 9.81], [2.69, 10.35, 9.7], [3.67, 4.47, 4.79], [2.36, 7.84, 8.49], [5.01, 8.69, 8.26], [6.08, 3.44, 5.62], [6.42, 8.44, 5.66], [5.72, 4.24, 2.18], [0.05, 7.37, 9.59], [0.49, 3.95, 0.8], [2.15, 2.16, 3.62], [7.76, 7.74, 8.42], [3.12, 10.46, 3.51], [8.3, 10.54, 9.09], [6.46, 5.83, 4.85], [8.52, 5.0, 2.99], [10.02, 9.86, 7.34], [1.98, 2.47, 6.35], [7.16, 0.98, 6.54], [10.12, 2.45, 3.06], [0.93, 9.22, 1.2], [7.98, 7.58, 2.65], [8.78, 7.5, 5.01], [9.96, 1.59, 5.72], [5.2, 1.79, 3.07], [5.0, 6.98, 2.55], [10.02, 7.35, 7.24], [2.43, 7.58, 3.12], [8.9, 10.23, 5.13], [2.39, 2.23, 9.0], [1.23, 7.62, 5.75], [0.62, 10.41, 4.83], [6.78, 6.49, 0.63], [3.62, 8.28, 0.34], [1.78, 6.63, 0.36], [7.21, 1.08, 0.78], [3.84, 6.74, 5.68], [4.31, 0.03, 0.81], [8.92, 10.48, 2.63], [6.43, 4.9, 9.29], [6.16, 10.63, 4.32], [1.38, 1.1, 0.14], [0.41, 0.32, 2.57], [10.48, 1.64, 8.5], [3.66, 9.66, 5.94], [7.76, 2.09, 8.86]], "Ta": [[7.26, 8.27, 0.87], [6.95, 0.71, 9.9], [5.08, 5.02, 6.03], [3.44, 6.63, 1.56], [9.81, 6.44, 3.11], [6.27, 1.6, 5.06], [0.28, 5.47, 10.72], [2.29, 3.71, 7.63], [5.84, 4.46, 0.1], [9.91, 0.76, 4.04], [4.72, 8.28, 6.48], [1.08, 0.65, 8.97]], "Zr": [[3.75, 3.24, 3.12], [8.18, 4.11, 8.97], [10.19, 10.51, 0.92], [2.57, 0.61, 5.5], [7.57, 9.19, 4.03], [9.04, 0.76, 7.29], [3.53, 1.55, 10.66], [0.97, 2.23, 1.8], [1.44, 9.34, 3.13], [9.39, 8.64, 8.91], [8.35, 2.51, 1.86], [7.75, 6.72, 6.7]]}}, "density": {"method": "The volume that VASP's r²SCAN+rVV10 gave after the learned potential's quench.", "known_error": "It was 4% from the measured density (root mean square) in 45 oxide glasses and dense films.", "g_per_cm3": 7.17}, "thermal_conductivity": {"method": "Calculated by the harmonic theory of Allen and Feldman, in r²SCAN+rVV10 without spin, by our plane-wave PAW DFT code. That relaxed the cell's atoms again at its volume, to 0.003 eV/Å, and found its force constants by perturbation theory, at 500 eV and Γ. They were interpolated to 4×4×4 wavevectors, with the long-ranged forces of the Born charges. A mode's diffusivity sums its couplings to the others by the heat flux, and we gave that sum's delta function a Gaussian's standard deviation of 1.1 meV, which is four spacings of the lower half of the modes. The modes have Bose–Einstein statistics, and the structure is frozen at every temperature. Anharmonicity, the long free paths of sound waves, any electrons' heat and a film's interfaces are left out.", "known_error": "It usually reads low, and it failed its check on films. For about 55 bulk oxide glasses at room temperature, it gave a median 0.8 of the measured value, and 0.65 to 1.1 for eight in ten. About a quarter of those were measured as diffusivities, which we multiplied by our own heat capacities. For 19 oxide and nitride films the median was 0.8 too, but that range was 0.5 to 1.6, and it predicted the changes between one laboratory's films no better than assuming none. In–Zn and In–Ga–Zn oxides read 0.45 to 0.75, and no oxide of Hf or Zr could be checked. Other temperatures are nearly unchecked, and the cold values can be much lower still, as Si₃N₄'s was at 100 K.", "at_300_k_w_per_m_k": 0.793, "along_x_y_and_z_at_300_k_w_per_m_k": [0.79, 0.794, 0.796], "by_temperature_w_per_m_k": {"100 K": 0.401, "150 K": 0.547, "200 K": 0.655, "250 K": 0.735, "300 K": 0.793, "400 K": 0.868, "500 K": 0.91, "600 K": 0.936}}, "dielectric_response": {"method": "Perturbation theory in r²SCAN+rVV10 by our DFT code, on a shifted 2×2×2 mesh, with the ions' part from the harmonic modes at Γ. One soft mode can dominate that part in a cell.", "known_error": "These weren't themselves checked against measurements. In 356 oxide cells both constants were a median 2% above those of a method in VASP, whose static constant erred by about 25% against measured oxides. That one was 1.6 to 1.8 times too high for five of nine films with much La or Zr, and only 0.4 to 0.6 of the four highest measured constants, those of Nb₂O₅, SrTa₂O₆, LaLuO₃ and a bismuth borate.", "electronic_dielectric_constant": 4.39, "static_dielectric_constant": 26.0, "mean_born_charges_e": {"Hf": 4.94, "O": -2.51, "Ta": 6.07, "Zr": 5.28}}, "run_times": ["r²SCAN+rVV10 relaxation, perturbation theory with a field and Allen–Feldman sums in our DFT code (99 atoms): 619 s on 16 vCPUs (AMD EPYC)."]}